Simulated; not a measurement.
{"step": "Al(N(CH3)2)2(iPr-amd)* → Al(N(CH3)2)(iPr-amd)* + N(CH3)2*", "abbreviations": {"iPr-amd": "N,N'-diisopropylacetamidinate, C8H17N2"}, "face": "θ-CuAl₂(101)", "about": "Part of a network of reactions for the thermal atomic layer deposition of CuAl2 on itself. The slab was cut from the crystal at rev-vdW-DF2's lattice (a = 6.044, c = 4.870 Å), and is 6.3 Å thick, with its lowest 42% of atoms held and Al and Cu outermost. In rev-vdW-DF2 its surface energy is 20% above that of the lowest face that was tried, (001), at chemical potentials midway between those of the film's equilibria with its two neighbouring solids. In rev-vdW-DF2's tests of this slab with Cl, CO and an adatom, a finer k-mesh than the energies' moved an energy of adsorption by up to 0.03 eV (2.5%), a wider cell (where the site was the same) by 0.01 eV (1.1%), and more held layers by 0.11 eV (10.4%), where the percentages are of those energies' mean size. By rev-vdW-DF2's static energies this ending would take up more Al even at the film's Al-poor limit, so a lone fragment here binds to a face that would probably be partly covered. The film is taken to be this form of the crystal, though it may grow in another, or be amorphous.", "method": "Plane-wave PAW DFT in our DFT code. rev-vdW-DF2 made the structures and vibrations, from starts that learned potentials proposed, and r²SCAN+rVV10, optB88-vdW and RPBE are single points on those structures. optB88-vdW is close kin to rev-vdW-DF2, so their agreement shows little, and RPBE has no dispersion, so it binds large fragments too weakly. A star marks what is adsorbed. Each fragment is alone in its cell on a clean face, where a film that grows is crowded and rough. Energies are electronic, with no zero-point energy unless they say so. The slab is Al64Cu32, with its lowest 40 atoms held, in a cell of 1.88 nm² by 27.5 Å, with a dipole correction. Its k-mesh is 2×2 shifted for structures and 2×2 shifted for energies, which are extrapolated from a Gaussian smearing of 0.2 eV. Each energy had a search for lower electronic states. rev-vdW-DF2's also tested for a magnet, and the other methods have spin only where it found one. Wavenumbers are with the slab held still, so by the reduced mass the stretch of a bond to one of its atoms is too low, by up to about half where that atom is much the lighter. Reactants and products are each at their lowest found, and apart, from runs that aren't among those timed here. Free molecules and solids were relaxed in rev-vdW-DF2 too, in cells and meshes of their own, and each method has one cutoff for them and the slab. Atoms count as bonded within 1.22 times the sum of their covalent radii plus 0.1 Å, and hollows of different stacking aren't told apart.", "search": "The learned potential PET-MAD began 18 scans and 40 guesses with the bonds half made, and refined the lowest, which it also tried at 24 other places. Another learned potential climbed from 32 copies of the lowest tops. DFT tried 1 of the lowest paths, and a lower one may exist. Moves between sites and conformers are taken to be faster than the step. One calculator jumped between all these structures, which is the likely cause of any warning on its trajectory's energy.", "known_errors": ["Against 15 barriers of small molecules on Ru, Rh, Ir and NiAl, derived from measurements (three are those of functionals that match molecular beams, one of them RPBE), the mean absolute error was 0.41 eV (46% of the mean size) in rev-vdW-DF2, 0.50 (55%) in r²SCAN+rVV10, 0.35 (39%) in optB88-vdW and 0.16 (18%) in RPBE. On average rev-vdW-DF2 put the 7 from the gas 0.56 eV (77%) too low, the 5 splittings on the surface 0.29 eV (31%) too low and the 3 recombinations 0.28 eV (22%) too high. In rev-vdW-DF2, 29 differences between them of over 0.2 eV (0.87 on average) were 58% off, and 86% had the right sign. So rev-vdW-DF2 missed our pass mark (0.2 eV and 25%, with differences under 50% off and 85% right in sign). RPBE met it. Trends between faces are barely tested. No measured case had a halogen, a precursor or a large ligand, or was on Mo or a silicide.", "In all 26 whole reactions that were checked against tabulated enthalpies (of metal halides, carbonyls and RuO₄), all four methods put the way from the gaseous precursor to the film too far uphill, by a mean 1.6 to 1.9 eV a molecule (47% to 57% of the mean size). Their spread doesn't show this error, and how it's shared among the steps is unknown.", "A random 162 steps were searched again on PET-MAD alone, about three times as hard and from another seed. In rev-vdW-DF2 its top was over 0.1 eV lower (about 14% of a typical barrier) in 24, and that much higher in 11. Only 10 of the lower ones were converged saddles that lead to the products, and those were at most 0.5 eV lower.", "As a test of the program alone, VASP made r²SCAN+rVV10 single points on the same structures for 1099 steps of smaller fragments without spin. Its barriers differed from our DFT code's by a mean 0.004 eV (0.6% of their mean size), and by at most 0.03."], "outcome": "The top is a saddle that was converged on DFT's forces, with a negative curvature along its mode. DFT relaxations from its two sides gave the structures before and after it. Those could stop at 0.05 eV/Å, so either may be a shelf and no true minimum.", "top_above_the_reactants_eV": {"rev-vdW-DF2": 0.21, "r²SCAN+rVV10": 0.1, "optB88-vdW": 0.22, "RPBE": 0.28, "range": "0.18 eV, 89% of their mean size (0.12 eV without RPBE)"}, "top_above_the_free_molecule_eV": {"rev-vdW-DF2": -1.77, "r²SCAN+rVV10": -2.17, "optB88-vdW": -1.91, "RPBE": 0.49, "range": "2.66 eV, 168% of their mean size (0.40 eV without RPBE)", "signs": "differ, but only by RPBE's"}, "reaction_energy_eV": {"rev-vdW-DF2": -0.65, "r²SCAN+rVV10": -0.9, "optB88-vdW": -0.59, "RPBE": -0.83, "range": "0.31 eV, 42% of their mean size (0.31 eV without RPBE)", "signs": "agree"}, "rates": {"about": "By transition-state theory, at kT/h over the highest in free energy of the top and the two sides, with no tunnelling, diffusion or count of equivalent paths. Where two fragments meet, a constant is per site, and is to be multiplied by both coverages. The adsorbate's atoms vibrate harmonically on a rigid slab, with imaginary modes and those under 50 cm⁻¹ raised to that, which understates the entropy of what is loosely bound.", "°C": [200, 300, 400], "forward": {"rev-vdW-DF2_zero_point_change_to_the_top_eV": -0.03, "rev-vdW-DF2_prefactor_over_the_top_at_300_°C_per_s": "5.9e+12", "log10_rate_constant_per_s": {"rev-vdW-DF2": [10.8, 11.2, 11.4], "r²SCAN+rVV10": [11.9, 12.1, 12.2], "optB88-vdW": [10.7, 11.1, 11.4], "RPBE": [10.0, 10.5, 10.9], "range": [1.9, 1.6, 1.3], "range_without_RPBE": [1.2, 1.0, 0.8]}}, "backward": {"rev-vdW-DF2_zero_point_change_to_the_top_eV": 0.0, "rev-vdW-DF2_prefactor_over_the_top_at_300_°C_per_s": "6.2e+11", "log10_rate_constant_per_s": {"rev-vdW-DF2": [2.6, 4.2, 5.3], "r²SCAN+rVV10": [1.1, 3.0, 4.3], "optB88-vdW": [3.2, 4.7, 5.7], "RPBE": [-0.1, 2.0, 3.4], "range": [3.3, 2.7, 2.3], "range_without_RPBE": [2.1, 1.7, 1.4]}}, "from_the_gas": {"about": "Of an ideal gas that is trapped at every collision, and then either leaves or takes this step, on 15 sites a nm².", "collisions_per_site_and_s_at_10_Pa": [5000.0, 4600.0, 4200.0], "log10_chance_per_collision": {"rev-vdW-DF2": [0.0, 0.0, 0.0], "r²SCAN+rVV10": [0.0, 0.0, 0.0], "optB88-vdW": [0.0, 0.0, 0.0], "RPBE": [-15.5, -14.4, -13.6], "range": [15.5, 14.4, 13.6], "range_without_RPBE": [0.0, 0.0, 0.0]}}}, "in_rev-vdW-DF2": {"apart": {"Al(N(CH3)2)2(iPr-amd)*": "Al to 2 Al and 1 Cu; N to 1 Al (×2)", "Al(N(CH3)2)(iPr-amd)*": "Al to 1 Al and 1 Cu; N to 1 Al", "N(CH3)2*": "N to 1 Al and 1 Cu"}, "along_the_path": {"before": {"eV_against_the_top_on_the_structures_mesh": -0.03, "parting_Al1–N33_Å": 2.24, "bonded": "Al to 1 Al and 1 Cu; N to 1 Al (×2)"}, "top": {"eV_against_the_top_on_the_structures_mesh": 0.0, "parting_Al1–N33_Å": 2.68, "bonded": "Al to 1 Al and 1 Cu; N to 1 Al (×2)"}, "after": {"eV_against_the_top_on_the_structures_mesh": -0.61, "parting_Al1–N33_Å": 4.25, "bonded": "Al to 1 Al and 1 Cu; N to 1 Al and 1 Cu; N to 1 Al"}}, "at_the_top": {"bonds_to_the_slab_Å": {"Al1–Cu(s)": [2.44], "Al1–Al(s)": [3.12], "N33–Al(s)": [1.88], "N42–Al(s)": [1.99]}, "own_bonds_Å": {"Al1–C6": 2.38, "C2–C6": 1.5, "Al1–N7": 1.99, "C6–N7": 1.34, "N7–C8": 1.47, "C8–C10": 1.54, "C8–C14": 1.52, "Al1–N18": 1.96, "C6–N18": 1.34, "N18–C19": 1.47, "C19–C21": 1.54, "C19–C25": 1.52, "C29–N33": 1.46, "N33–C34": 1.47, "Al1–N42": 2.07, "C38–N42": 1.48, "N42–C43": 1.48}, "bader_charge_e": -0.48, "bader_charges_e": {"Al1": 2.08, "C2": 0.01, "C6": 0.97, "N7": -1.31, "C8": 0.37, "C10": 0.02, "C14": 0.02, "N18": -1.33, "C19": 0.38, "C21": 0.02, "C25": 0.01, "C29": 0.31, "N33": -1.38, "C34": 0.32, "C38": 0.3, "N42": -1.46, "C43": 0.27}, "work_function_eV": {"clean": 4.58, "with_it": 3.31}, "d_band_centre_of_the_bonded_atoms_when_clean_eV": -3.3, "largest_move_of_a_slab_atom_Å": 0.15, "wavenumbers_cm-1": "70i 39 44 47 57 66 76 100 102 109 116 141 154 160 175 176 192 193 203 209 214 217 221 236 243 264 272 275 277 298 303 310 315 330 349 356 398 405 441 457 468 485 491 508 566 580 634 818 820 870 871 904 909 911 918 928 939 999 1010 1017 1035 1056 1068 1069 1083 1096 1103 1114 1120 1129 1134 1147 1159 1198 1215 1218 1292 1297 1309 1326 1343 1345 1350 1365 1365 1377 1382 1402 1405 1408 1415 1418 1422 1424 1425 1430 1431 1432 1434 1439 1440 1448 1451 1452 1453 1457 1459 1466 1495 2839 2854 2858 2871 2879 2894 2899 2919 2929 2944 2945 2947 2949 2959 2965 2971 2975 2995 3004 3007 3013 3015 3020 3020 3023 3025 3049 3050 3082", "structure_Å": "Al1 0.00 0.00 2.06; C2 -0.15 -0.58 5.90; H3 -1.02 -0.06 6.32; H4 0.76 -0.24 6.41; H5 -0.28 -1.65 6.10; C6 -0.07 -0.36 4.41; N7 1.06 -0.16 3.73; C8 2.38 -0.21 4.38; H9 2.39 -1.09 5.06; C10 2.70 1.04 5.23; H11 3.52 0.82 5.92; H12 3.02 1.87 4.58; H13 1.84 1.39 5.82; C14 3.48 -0.39 3.35; H15 3.49 0.45 2.64; H16 4.47 -0.41 3.84; H17 3.37 -1.32 2.78; N18 -1.14 -0.36 3.60; C19 -2.53 -0.32 4.07; H20 -2.63 0.55 4.76; C21 -3.02 -1.57 4.81; H22 -3.02 -2.44 4.14; H23 -2.42 -1.82 5.70; H24 -4.05 -1.41 5.15; C25 -3.45 -0.09 2.88; H26 -3.44 -0.97 2.22; H27 -4.48 0.07 3.21; H28 -3.14 0.78 2.28; C29 1.49 -3.20 2.36; H30 2.35 -2.80 1.79; H31 1.54 -4.30 2.29; H32 1.62 -2.93 3.42; N33 0.23 -2.66 1.84; C34 -0.89 -3.31 2.53; H35 -0.89 -4.41 2.37; H36 -0.82 -3.13 3.61; H37 -1.85 -2.91 2.16; C38 -1.02 2.73 2.92; H39 -2.05 2.41 2.69; H40 -0.98 3.83 2.80; H41 -0.79 2.48 3.97; N42 -0.05 2.07 2.02; C43 1.28 2.65 2.30; H44 1.52 2.54 3.37; H45 1.31 3.72 2.05; H46 2.06 2.14 1.71; Cu(s) -0.37 -0.11 -0.35; Al(s) -0.46 2.38 0.10; Al(s) 0.06 -2.47 -0.03"}}, "notes": ["Whatever has over nine atoms other than H is in a wider cell than the rest. Each energy is taken against its own cell's clean slab.", "In RPBE the reactant lies above the free molecule at this structure, so that method's rates here mean little.", "No barrier was sought between the gas and its adsorbed state."], "run_times": ["a search for a fragment's poses with the learned potential PET-MAD (142 atoms): 1,472 s on 16 vCPUs (AMD EPYC).", "a search for a step's saddles with the learned potential PET-MAD (142 atoms): 1,228 s on 16 vCPUs (AMD EPYC).", "rev-vdW-DF2 search for a saddle and its ends in our DFT code, with the learned potential PET-MAD choosing the steps, 2 runs (142 atoms): 512 to 1,265 s each on 16 vCPUs (Intel Xeon).", "rev-vdW-DF2 relaxation of a slab in our DFT code (96 atoms): 142 s on 16 vCPUs (Intel Xeon).", "rev-vdW-DF2 single point on a slab in our DFT code, with a search for lower electronic states, 3 runs (96 to 142 atoms): 43 to 300 s each on 16 vCPUs (AMD EPYC, Intel Xeon).", "r²SCAN+rVV10 single point on a slab in our DFT code, with a search for lower electronic states, 2 runs (96 to 142 atoms): 125 to 154 s each on 16 vCPUs (AMD EPYC).", "optB88-vdW single point on a slab in our DFT code, with a search for lower electronic states, 2 runs (96 to 142 atoms): 51 to 57 s each on 16 vCPUs (AMD EPYC, Intel Xeon).", "RPBE single point on a slab in our DFT code, with a search for lower electronic states, 2 runs (96 to 142 atoms): 25 to 118 s each on 16 vCPUs (AMD EPYC, Intel Xeon).", "searches for saddles and their ends with a learned potential, and not DFT (142 atoms): 29 s on one shared H100.", "rev-vdW-DF2 force constants of an adsorbate by finite differences in our DFT code, 8 runs (142 atoms): 703 to 3,118 s each on 16 vCPUs (AMD EPYC, Intel Xeon)."]}